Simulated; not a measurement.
{"formula": "YbAl2Si2O8", "space_group": "P-3c1", "property": "plasma frequency and Fermi velocity", "method": {"name": "r²SCAN", "program": "The DFT code and BoltzTraP2 26.3.1", "known_error": "In our tests on 28 metals, its plasma frequencies missed the measured ones by 13% in the median and were mostly too high, most of all in the magnets Fe and FeSn, at 1.7 and 2.6 times the measured."}, "notes": ["BoltzTraP2 interpolated the bands from 533 irreducible k-points. The sums over the Fermi surface are at 300 K, without spin–orbit coupling. The plasma frequency is Drude's, unscreened. All electrons are taken to have one mean free path λ, which isn't calculated. Correlations that make electrons heavier are left out.", "The remaining notes are on the crystal's structure and ground state.", "r²SCAN binds trivalent Yb too weakly, by about 0.6 eV for each Yb atom beyond its usual error, and divalent YbCl₂ by 0.4, in our tests against measurement."], "caution": "Some of these results are doubtful; see the notes after them.", "structure": {"cell": {"a": 5.131, "c": 14.809}, "sites": [["Yb", "2b", 0, 0, 0], ["Al", "4d", "1/3", "2/3", 0.1416], ["Si", "4d", "1/3", "2/3", 0.3634], ["O", "4d", "1/3", "2/3", 0.2565], ["O", "12g", 0.0133, 0.3945, 0.4027]], "relaxed_in": "r²SCAN", "starting_structure": "a guess, made by putting other elements into another crystal's structure, and relaxing or resizing it with learned potentials"}, "values": {"plasma_frequency_eV": 0.73, "rms_fermi_velocity_1e5_m_per_s": 1.55, "resistivity_times_mean_free_path_1e-16_ohm_m2": 370, "lowest_plasma_frequency_eV": 0.7, "highest_plasma_frequency_eV": 0.74, "resistivity_times_mean_free_path_along_best_axis_1e-16_ohm_m2": 349, "resistivity_times_mean_free_path_along_worst_axis_1e-16_ohm_m2": 420}, "ground_state": {"method": "r²SCAN", "program": "dft", "energy_above_hull_meV_per_atom": 5, "magnetic_order": "none"}, "notes_on_the_results": {"notes": ["The plasma frequency is 0.74 eV in the ab plane and 0.70 along c, with a root mean square of 0.73. On their own k-mesh, these sums have 0.11 states per eV and atom at the Fermi level.", "The resistivity times λ is 349 × 10⁻¹⁶ Ω m² in the ab plane and 420 along c, with a harmonic mean of 370.", "r²SCAN puts ytterbium's filled 4f states too high, so the real crystal may be a semiconductor, with no Fermi surface.", "In this method it has few carriers, whose number rests on a slight overlap of the bands, so these figures are only rough.", "The remaining notes are on the crystal's structure and ground state.", "r²SCAN puts ytterbium's filled 4f states too high, which often closes a gap. In that functional the crystal's electrons nearly fill whole bands, so the real one may well be a semiconductor.", "Spin–orbit coupling takes the ground state's density of states at the Fermi level from 0.14 to 0.00 per eV per atom."]}, "run_times": {"this_property": ["r²SCAN single point with band energies, 7 runs (26 atoms, 144 k-points): from 15 s (bands at 31 k-points) to 2.4 min (bands at 320 k-points) on 16 vCPUs (Intel Xeon), summing to 6.9 min.", "BoltzTraP2, band interpolation and Boltzmann transport, 4 runs (26 atoms, 16 bands): from 9 s (31 irreducible k-points) to 9 s (533 irreducible k-points) on 4 vCPUs (Intel Xeon), summing to 36 s.", "Together these used 1.9 vCPU-hours."]}}